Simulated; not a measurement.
{"series": "recombinative desorption, as the reaction changes (crystal: Si; face: (001)-2×1 with rebonded SB steps; cover of the other sites: Cl; site: two neighbouring rebonded atoms at a step's foot; site's atoms: Si and Ge)", "what_changes": "the reaction", "about": "These values are gathered from the members' own records, and the series may have further members that aren't given here. A pair of members is compared in the methods that have both. The methods disagree on it if two put it in opposite orders, each by more than any stated margin, and it's otherwise too close to tell if one is within that margin. Signs are counted likewise. A percentage is null where the mean size is within the margin. Agreement between methods doesn't show that they're right.", "quantities": [{"quantity": "the barrier from the lowest earlier minimum on the surface to the saddle, in eV", "methods_and_checks": [{"for": ["Br* + H* → HBr(g), at two neighbouring rebonded atoms at a step's foot (Si–Br and Ge–H)", "CH₃* + H* → CH₄(g), at two neighbouring rebonded atoms at a step's foot (Si–CH₃ and Ge–H)", "Cl* + H* → HCl(g), at two neighbouring rebonded atoms at a step's foot (Si–Cl and Ge–H)"], "about": "Plane-wave PAW DFT on slabs in the DFT code, with no zero-point terms. A learned potential proposed the structures, r²SCAN+rVV10 converged them, and any other method is a single point on those. This sort of step missed our check against measurements. Against 6 measured barriers to the desorption of H₂ from Si, Ge and diamond, and of HCl and HBr from Ge, with zero-point terms added and the lowest of our mechanisms for each, r²SCAN+rVV10 was off by 0.33 eV on average (15% of their mean size), and too high in 4. On the same structures the error was 0.34 eV (15%) in HSE06-D3(BJ), 0.43 eV (19%) in rev-vdW-DF2, 0.49 eV (21%) in RPBE. Of 8 differences over 0.3 eV between those cases, r²SCAN+rVV10 had the right sign in 8, and was off by 0.63 eV (39%) on average. Most of the references rest on desorption peaks with an assumed prefactor, and are uncertain by about 15%. The largest misses, on diamond, are each for one mechanism. RPBE has no dispersion term, so can put a state that dispersion binds, as it does a large adsorbed molecule, far too high. The methods' agreement is therefore also counted without it. A value “on a cluster” is a hybrid's on the slab, corrected to the named method on a cluster that is cut from it, and so isn't independent of that hybrid's."}, {"for": ["H* + H* → H₂(g), at two neighbouring rebonded atoms at a step's foot (Si–H and Ge–H)"], "about": "Plane-wave PAW DFT on slabs in the DFT code, with no zero-point terms. A learned potential proposed the structures, r²SCAN+rVV10 converged them, and any other method is a single point on those. This sort of step missed our check against measurements. Against 6 measured barriers to the desorption of H₂ from Si, Ge and diamond, and of HCl and HBr from Ge, with zero-point terms added and the lowest of our mechanisms for each, r²SCAN+rVV10 was off by 0.33 eV on average (15% of their mean size), and too high in 4. On the same structures the error was 0.34 eV (15%) in HSE06-D3(BJ), 0.43 eV (19%) in rev-vdW-DF2, 0.49 eV (21%) in RPBE. Of 8 differences over 0.3 eV between those cases, r²SCAN+rVV10 had the right sign in 8, and was off by 0.63 eV (39%) on average. Most of the references rest on desorption peaks with an assumed prefactor, and are uncertain by about 15%. The largest misses, on diamond, are each for one mechanism. RPBE has no dispersion term, so can put a state that dispersion binds, as it does a large adsorbed molecule, far too high. The methods' agreement is therefore also counted without it."}], "members": [{"member": "Br* + H* → HBr(g), at two neighbouring rebonded atoms at a step's foot (Si–Br and Ge–H)", "note": "Its own record lists a doubt. Its saddle is very loose, or another motion's.", "r²SCAN+rVV10": 2.37, "CCSD(T) on a cluster": 2.45, "HSE06-D3(BJ)": 2.32, "rev-vdW-DF2": 2.03, "RPBE": 2.06, "ωB97M-V on a cluster": 2.41}, {"member": "CH₃* + H* → CH₄(g), at two neighbouring rebonded atoms at a step's foot (Si–CH₃ and Ge–H)", "r²SCAN+rVV10": 2.65, "CCSD(T) on a cluster": 2.95, "HSE06-D3(BJ)": 2.67, "rev-vdW-DF2": 2.41, "RPBE": 2.45, "ωB97M-V on a cluster": 2.97}, {"member": "Cl* + H* → HCl(g), at two neighbouring rebonded atoms at a step's foot (Si–Cl and Ge–H)", "note": "Its own record lists a doubt. Its saddle is very loose, or another motion's.", "r²SCAN+rVV10": 2.41, "CCSD(T) on a cluster": 2.47, "HSE06-D3(BJ)": 2.35, "rev-vdW-DF2": 2.07, "RPBE": 2.09, "ωB97M-V on a cluster": 2.44}, {"member": "H* + H* → H₂(g), at two neighbouring rebonded atoms at a step's foot (Si–H and Ge–H)", "r²SCAN+rVV10": 2.0, "HSE06-D3(BJ)": 2.0, "rev-vdW-DF2": 1.69, "RPBE": 1.74}], "agreement": {"margin": 0.03, "all methods but CCSD(T) on a cluster and RPBE and ωB97M-V on a cluster": {"on_each_member's_sign": {"agree": 4, "disagree": 0}, "on_each_pair's_order": {"agree": 5, "disagree": 0, "too_close_to_tell": 1}}, "all methods": {"on_each_member's_sign": {"agree": 4, "disagree": 0}, "on_each_pair's_order": {"agree": 5, "disagree": 0, "too_close_to_tell": 1}}, "HSE06-D3(BJ) against r²SCAN+rVV10": {"on_each_member's_sign": {"agree": 4, "disagree": 0}, "on_each_pair's_order": {"agree": 5, "disagree": 0, "too_close_to_tell": 1}, "mean_difference": -0.0225, "mean_absolute_difference_as_percent_of_the_mean_size": 1.4, "mean_absolute_difference_in_changes_between_members_as_percent_of_their_mean_size": 14.6}, "rev-vdW-DF2 against r²SCAN+rVV10": {"on_each_member's_sign": {"agree": 4, "disagree": 0}, "on_each_pair's_order": {"agree": 6, "disagree": 0}, "mean_difference": -0.308, "mean_absolute_difference_as_percent_of_the_mean_size": 13.0, "mean_absolute_difference_in_changes_between_members_as_percent_of_their_mean_size": 16.6}, "RPBE against r²SCAN+rVV10": {"on_each_member's_sign": {"agree": 4, "disagree": 0}, "on_each_pair's_order": {"agree": 5, "disagree": 0, "too_close_to_tell": 1}, "mean_difference": -0.273, "mean_absolute_difference_as_percent_of_the_mean_size": 11.6, "mean_absolute_difference_in_changes_between_members_as_percent_of_their_mean_size": 20.6}, "CCSD(T) on a cluster against r²SCAN+rVV10": {"on_each_member's_sign": {"agree": 3, "disagree": 0}, "on_each_pair's_order": {"agree": 2, "disagree": 0, "too_close_to_tell": 1}, "mean_difference": 0.147, "mean_absolute_difference_as_percent_of_the_mean_size": 5.9, "mean_absolute_difference_in_changes_between_members_as_percent_of_their_mean_size": 85.7}, "ωB97M-V on a cluster against r²SCAN+rVV10": {"on_each_member's_sign": {"agree": 3, "disagree": 0}, "on_each_pair's_order": {"agree": 2, "disagree": 0, "too_close_to_tell": 1}, "mean_difference": 0.13, "mean_absolute_difference_as_percent_of_the_mean_size": 5.2, "mean_absolute_difference_in_changes_between_members_as_percent_of_their_mean_size": 103.6}}}, {"quantity": "the largest rise on the whole way from the reactants to the products, any desorption included, in eV", "methods_and_checks": [{"for": ["Br* + H* → HBr(g), at two neighbouring rebonded atoms at a step's foot (Si–Br and Ge–H)", "CH₃* + H* → CH₄(g), at two neighbouring rebonded atoms at a step's foot (Si–CH₃ and Ge–H)", "Cl* + H* → HCl(g), at two neighbouring rebonded atoms at a step's foot (Si–Cl and Ge–H)"], "about": "Plane-wave PAW DFT on slabs in the DFT code, with no zero-point terms. A learned potential proposed the structures, r²SCAN+rVV10 converged them, and any other method is a single point on those. This sort of step missed our check against measurements. Against 6 measured barriers to the desorption of H₂ from Si, Ge and diamond, and of HCl and HBr from Ge, with zero-point terms added and the lowest of our mechanisms for each, r²SCAN+rVV10 was off by 0.33 eV on average (15% of their mean size), and too high in 4. On the same structures the error was 0.34 eV (15%) in HSE06-D3(BJ), 0.43 eV (19%) in rev-vdW-DF2, 0.49 eV (21%) in RPBE. Of 8 differences over 0.3 eV between those cases, r²SCAN+rVV10 had the right sign in 8, and was off by 0.63 eV (39%) on average. Most of the references rest on desorption peaks with an assumed prefactor, and are uncertain by about 15%. The largest misses, on diamond, are each for one mechanism. RPBE has no dispersion term, so can put a state that dispersion binds, as it does a large adsorbed molecule, far too high. The methods' agreement is therefore also counted without it. A value “on a cluster” is a hybrid's on the slab, corrected to the named method on a cluster that is cut from it, and so isn't independent of that hybrid's."}, {"for": ["H* + H* → H₂(g), at two neighbouring rebonded atoms at a step's foot (Si–H and Ge–H)"], "about": "Plane-wave PAW DFT on slabs in the DFT code, with no zero-point terms. A learned potential proposed the structures, r²SCAN+rVV10 converged them, and any other method is a single point on those. This sort of step missed our check against measurements. Against 6 measured barriers to the desorption of H₂ from Si, Ge and diamond, and of HCl and HBr from Ge, with zero-point terms added and the lowest of our mechanisms for each, r²SCAN+rVV10 was off by 0.33 eV on average (15% of their mean size), and too high in 4. On the same structures the error was 0.34 eV (15%) in HSE06-D3(BJ), 0.43 eV (19%) in rev-vdW-DF2, 0.49 eV (21%) in RPBE. Of 8 differences over 0.3 eV between those cases, r²SCAN+rVV10 had the right sign in 8, and was off by 0.63 eV (39%) on average. Most of the references rest on desorption peaks with an assumed prefactor, and are uncertain by about 15%. The largest misses, on diamond, are each for one mechanism. RPBE has no dispersion term, so can put a state that dispersion binds, as it does a large adsorbed molecule, far too high. The methods' agreement is therefore also counted without it."}], "members": [{"member": "Br* + H* → HBr(g), at two neighbouring rebonded atoms at a step's foot (Si–Br and Ge–H)", "note": "Its own record lists a doubt.", "r²SCAN+rVV10": 2.89, "HSE06-D3(BJ)": 2.94, "rev-vdW-DF2": 2.75, "RPBE": 2.34}, {"member": "CH₃* + H* → CH₄(g), at two neighbouring rebonded atoms at a step's foot (Si–CH₃ and Ge–H)", "r²SCAN+rVV10": 2.65, "CCSD(T) on a cluster": 2.95, "HSE06-D3(BJ)": 2.67, "rev-vdW-DF2": 2.41, "RPBE": 2.45, "ωB97M-V on a cluster": 2.97}, {"member": "Cl* + H* → HCl(g), at two neighbouring rebonded atoms at a step's foot (Si–Cl and Ge–H)", "note": "Its own record lists a doubt.", "r²SCAN+rVV10": 2.82, "HSE06-D3(BJ)": 2.82, "rev-vdW-DF2": 2.69, "RPBE": 2.31}, {"member": "H* + H* → H₂(g), at two neighbouring rebonded atoms at a step's foot (Si–H and Ge–H)", "r²SCAN+rVV10": 2.02, "HSE06-D3(BJ)": 2.05, "rev-vdW-DF2": 1.89, "RPBE": 1.74}], "agreement": {"margin": 0.03, "all methods but RPBE and CCSD(T) on a cluster and ωB97M-V on a cluster": {"on_each_member's_sign": {"agree": 4, "disagree": 0}, "on_each_pair's_order": {"agree": 6, "disagree": 0}}, "all methods": {"on_each_member's_sign": {"agree": 4, "disagree": 0}, "on_each_pair's_order": {"agree": 3, "disagree": 2, "too_close_to_tell": 1}}, "HSE06-D3(BJ) against r²SCAN+rVV10": {"on_each_member's_sign": {"agree": 4, "disagree": 0}, "on_each_pair's_order": {"agree": 6, "disagree": 0}, "mean_difference": 0.025, "mean_absolute_difference_as_percent_of_the_mean_size": 1.0, "mean_absolute_difference_in_changes_between_members_as_percent_of_their_mean_size": 5.8}, "rev-vdW-DF2 against r²SCAN+rVV10": {"on_each_member's_sign": {"agree": 4, "disagree": 0}, "on_each_pair's_order": {"agree": 6, "disagree": 0}, "mean_difference": -0.16, "mean_absolute_difference_as_percent_of_the_mean_size": 6.2, "mean_absolute_difference_in_changes_between_members_as_percent_of_their_mean_size": 12.2}, "RPBE against r²SCAN+rVV10": {"on_each_member's_sign": {"agree": 4, "disagree": 0}, "on_each_pair's_order": {"agree": 3, "disagree": 2, "too_close_to_tell": 1}, "mean_difference": -0.385, "mean_absolute_difference_as_percent_of_the_mean_size": 14.8, "mean_absolute_difference_in_changes_between_members_as_percent_of_their_mean_size": 46.0}}}, {"quantity": "the reaction energy, in eV", "methods_and_checks": [{"for": ["Br* + H* → HBr(g), at two neighbouring rebonded atoms at a step's foot (Si–Br and Ge–H)", "CH₃* + H* → CH₄(g), at two neighbouring rebonded atoms at a step's foot (Si–CH₃ and Ge–H)", "Cl* + H* → HCl(g), at two neighbouring rebonded atoms at a step's foot (Si–Cl and Ge–H)"], "about": "Plane-wave PAW DFT on slabs in the DFT code, with no zero-point terms. A learned potential proposed the structures, r²SCAN+rVV10 converged them, and any other method is a single point on those. This sort of step missed our check against measurements. Against 6 measured barriers to the desorption of H₂ from Si, Ge and diamond, and of HCl and HBr from Ge, with zero-point terms added and the lowest of our mechanisms for each, r²SCAN+rVV10 was off by 0.33 eV on average (15% of their mean size), and too high in 4. On the same structures the error was 0.34 eV (15%) in HSE06-D3(BJ), 0.43 eV (19%) in rev-vdW-DF2, 0.49 eV (21%) in RPBE. Of 8 differences over 0.3 eV between those cases, r²SCAN+rVV10 had the right sign in 8, and was off by 0.63 eV (39%) on average. Most of the references rest on desorption peaks with an assumed prefactor, and are uncertain by about 15%. The largest misses, on diamond, are each for one mechanism. RPBE has no dispersion term, so can put a state that dispersion binds, as it does a large adsorbed molecule, far too high. The methods' agreement is therefore also counted without it. A value “on a cluster” is a hybrid's on the slab, corrected to the named method on a cluster that is cut from it, and so isn't independent of that hybrid's."}, {"for": ["H* + H* → H₂(g), at two neighbouring rebonded atoms at a step's foot (Si–H and Ge–H)"], "about": "Plane-wave PAW DFT on slabs in the DFT code, with no zero-point terms. A learned potential proposed the structures, r²SCAN+rVV10 converged them, and any other method is a single point on those. This sort of step missed our check against measurements. Against 6 measured barriers to the desorption of H₂ from Si, Ge and diamond, and of HCl and HBr from Ge, with zero-point terms added and the lowest of our mechanisms for each, r²SCAN+rVV10 was off by 0.33 eV on average (15% of their mean size), and too high in 4. On the same structures the error was 0.34 eV (15%) in HSE06-D3(BJ), 0.43 eV (19%) in rev-vdW-DF2, 0.49 eV (21%) in RPBE. Of 8 differences over 0.3 eV between those cases, r²SCAN+rVV10 had the right sign in 8, and was off by 0.63 eV (39%) on average. Most of the references rest on desorption peaks with an assumed prefactor, and are uncertain by about 15%. The largest misses, on diamond, are each for one mechanism. RPBE has no dispersion term, so can put a state that dispersion binds, as it does a large adsorbed molecule, far too high. The methods' agreement is therefore also counted without it."}], "members": [{"member": "Br* + H* → HBr(g), at two neighbouring rebonded atoms at a step's foot (Si–Br and Ge–H)", "note": "Its own record lists a doubt.", "r²SCAN+rVV10": 2.89, "HSE06-D3(BJ)": 2.94, "rev-vdW-DF2": 2.75, "RPBE": 2.34}, {"member": "CH₃* + H* → CH₄(g), at two neighbouring rebonded atoms at a step's foot (Si–CH₃ and Ge–H)", "r²SCAN+rVV10": 1.87, "HSE06-D3(BJ)": 1.9, "rev-vdW-DF2": 1.78, "RPBE": 1.39}, {"member": "Cl* + H* → HCl(g), at two neighbouring rebonded atoms at a step's foot (Si–Cl and Ge–H)", "note": "Its own record lists a doubt.", "r²SCAN+rVV10": 2.82, "HSE06-D3(BJ)": 2.82, "rev-vdW-DF2": 2.69, "RPBE": 2.31}, {"member": "H* + H* → H₂(g), at two neighbouring rebonded atoms at a step's foot (Si–H and Ge–H)", "r²SCAN+rVV10": 2.02, "HSE06-D3(BJ)": 2.05, "rev-vdW-DF2": 1.89, "RPBE": 1.73}], "agreement": {"margin": 0.03, "all methods but RPBE": {"on_each_member's_sign": {"agree": 4, "disagree": 0}, "on_each_pair's_order": {"agree": 6, "disagree": 0}}, "all methods": {"on_each_member's_sign": {"agree": 4, "disagree": 0}, "on_each_pair's_order": {"agree": 5, "disagree": 0, "too_close_to_tell": 1}}, "HSE06-D3(BJ) against r²SCAN+rVV10": {"on_each_member's_sign": {"agree": 4, "disagree": 0}, "on_each_pair's_order": {"agree": 6, "disagree": 0}, "mean_difference": 0.0275, "mean_absolute_difference_as_percent_of_the_mean_size": 1.1, "mean_absolute_difference_in_changes_between_members_as_percent_of_their_mean_size": 3.9}, "rev-vdW-DF2 against r²SCAN+rVV10": {"on_each_member's_sign": {"agree": 4, "disagree": 0}, "on_each_pair's_order": {"agree": 6, "disagree": 0}, "mean_difference": -0.123, "mean_absolute_difference_as_percent_of_the_mean_size": 5.1, "mean_absolute_difference_in_changes_between_members_as_percent_of_their_mean_size": 3.9}, "RPBE against r²SCAN+rVV10": {"on_each_member's_sign": {"agree": 4, "disagree": 0}, "on_each_pair's_order": {"agree": 5, "disagree": 0, "too_close_to_tell": 1}, "mean_difference": -0.458, "mean_absolute_difference_as_percent_of_the_mean_size": 19.1, "mean_absolute_difference_in_changes_between_members_as_percent_of_their_mean_size": 21.0}}}]}